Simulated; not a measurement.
{"formula": "RuPdAl2", "space_group": "P4/mmm", "property": "surface energy and work function", "of": {"face": "(1 0 0)", "termination": "half a plane of RuPd, with 2 Al at 1.52 Å beneath it as cut"}, "method": {"name": "r²SCAN on a slab", "program": "dft", "known_error": "In our r²SCAN tests, work functions were 0.2 eV too low on average and up to 0.7 (37 faces of 16 crystals), and five elements' mean surface energies within 21% of measurement; compounds' are untested."}, "notes": ["The surface stress is rough: in our test on one face of a metal, it went from 0.8 to 1.9 N/m with the mesh and the thickness.", "The cut leaves half of one plane on each side, and a face that ends in a whole plane can have very different values.", "The slab is bare and stoichiometric. A learned potential (PET-OMat) chose its cut and starting positions, from which r²SCAN relaxed it. A reconstruction may have been missed, and no other thickness was tried."], "values": {"surface_energy_J_per_m2": 2.62, "work_function_eV": 3.93, "tensile_surface_stress_averaged_over_directions_N_per_m": 1.5, "outer_atoms_move_out_from_slab_middle_A": {"Ru": -0.12, "Pd": -0.21}}, "structure": {"cell": {"a": 3.036, "c": 5.927}, "sites": [["Ru", "1a", 0, 0, 0], ["Pd", "1b", 0, 0, 0.5], ["Al", "2h", 0.5, 0.5, 0.2329]], "relaxed_in": "r²SCAN", "starting_structure": "a calculated one from the Alexandria database", "slab": {"atoms": 40, "thickness_A": 15.2, "surface_cell": {"a": 5.93, "b": 6.07, "gamma": 90.0}}}, "ground_state": {"method": "r²SCAN", "program": "dft", "energy_above_hull_meV_per_atom": 0, "magnetic_order": "none"}, "notes_on_the_results": {"notes": ["The cut breaks 22.2 Pd–Al (2.67 Å), 22.2 Ru–Al (2.55 Å), 11.1 Al–Al (3.04 Å), 11.1 Pd–Pd (3.04 Å) and 11.1 Ru–Ru (3.04 Å) bonds per nm², for the two new faces together.", "Another cut of this face gives 2.76 J/m², as the mean of its two sides.", "Another cut of this face gives 2.54 J/m²."]}, "run_times": {"this_property": ["The learned potential PET-OMat, first guess at the structure, which DFT may not use (4 atoms): 10 s on 4 vCPUs (AMD EPYC).", "The learned potential PET-OMat, screening and relaxations of candidate slabs, 3 runs (at most 112 atoms): from 21 s (1 face) to 1.7 min (14 faces) on 16 vCPUs, summing to 2.5 min.", "r²SCAN relaxation in a fixed cell, 6 runs (cell with vacuum): from 13 s (12 atoms, 144 k-points, 4 steps) to 33 s (40 atoms, 42 k-points, 5 steps) on 16 vCPUs, summing to 2.3 min.", "r²SCAN single point, 4 runs: from 9 s (4 atoms, 3,564 k-points) to 24 s (12 atoms, 324 k-points, cell with vacuum) on 4 vCPUs (AMD EPYC), summing to 71 s.", "r²SCAN single point, 7 runs: from 9 s (8 atoms, 1,980 k-points) to 39 s (24 atoms, 162 k-points, cell with vacuum) on 16 vCPUs, summing to 2.7 min.", "Together these used 2.1 vCPU-hours.", "These runs were for 6 cuts of its faces together."]}}